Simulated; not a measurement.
{"formula": "Hg3UTe2Br6", "space_group": "C2/m", "property": "magnetic ground state among collinear orders", "method": {"name": "r²SCAN+U (U = 1 eV on uranium)", "program": "dft", "known_error": "On oxides and halides of Ce and uranium we have tested it on only two measured magnets, which are too few to give its error."}, "notes": ["The moments are spins alone, and a site's is that within a sphere whose radius is about 0.4 of its atom's shortest bond.", "The values with spin–orbit coupling rest on a further run, with no atom moved and the spins started along c. All the others leave it out. A small change in an actinide's spin doesn't show that the coupling matters little.", "The moments on uranium are the spins alone, without the orbital moment, which opposes the spin and is usually as large or larger. The real moments on uranium, and their order, may be quite different, or they may vanish.", "In our tests on UO₂, CeO₂ and CeF₃, the gap in r²SCAN+U was about 1 to 3 eV too narrow (against the measured gaps in Chen and Kaltsoyannis, J. Phys. Chem. C 126, 11426, 2022; Lukens et al., Chemical Science, 2023; and Itoh et al., Journal of Luminescence, 2009).", "With spin–orbit coupling a gap in r²SCAN+U is usually too narrow, so it needn't be nearer the real one than the gap without."], "caution": "Some of these results are doubtful; see the notes after them.", "values": {"magnetic_order": "ferromagnetic", "kind_of_order_is_decided_in_this_method": false, "net_moment_μB_per_formula_unit": 2.0, "magnetisation_T": 0.054, "site_moments_μB": {"U": 1.94}, "with_spin_orbit": {"sizes_of_spin_moments_μB": {"U": 1.81}, "net_spin_moment_μB_per_formula_unit": 1.89}, "without_it_on_the_same_k_points": {"sizes_of_spin_moments_μB": {"U": 1.94}, "net_spin_moment_μB_per_formula_unit": 2.0}, "list_of_orders": [{"order": "spins opposed in all of the U–U pairs at 7.16 Å, all at 8.02 Å and half at 9.18 Å", "energy_meV_per_magnetic_atom": 0.0}, {"order": "parallel spins", "energy_meV_per_magnetic_atom": 0}, {"order": "spins opposed in all of the U–U pairs at 7.16 Å, none at 8.02 Å and none at 9.18 Å", "energy_meV_per_magnetic_atom": 0.1}, {"order": "spins opposed in all of the U–U pairs at 7.16 Å, none at 8.02 Å and all at 9.18 Å", "energy_meV_per_magnetic_atom": 0.2}]}, "structure": {"cell": {"a": 16.521, "b": 8.022, "c": 7.162, "beta": 115.43}, "sites": [["Hg", "2a", 0, 0, 0], ["Hg", "4e", 0.25, 0.25, 0], ["U", "2d", 0, 0.5, 0.5], ["Te", "4i", 0.1827, 0, 0.15], ["Br", "4i", 0.4061, 0, 0.0623], ["Br", "8j", 0.1119, 0.2502, 0.4804]], "relaxed_in": "r²SCAN+U (U = 1 eV on uranium)", "starting_structure": "a calculated one from the Alexandria database"}, "ground_state": {"method": "r²SCAN+U", "program": "dft", "energy_above_hull_meV_per_atom": 32}, "notes_on_the_results": {"notes": ["By their coarse meshes of k-points, the list's energies can be several meV off.", "The magnetic order is undecided, since the lowest states are too close to rank with confidence. One of them has opposed spins and no net moment, and the values are for another. The spins lie 7.2 Å or more apart and hardly couple, so they would be paramagnetic at all but the lowest temperatures.", "This is the lowest state found from seven collinear starts. The list's distances and energies, per U, are from rougher runs with fewer k-points, on the structure relaxed from parallel spins. With the full k-points, and relaxed only where that promised a gain, the best other state lies within 0.1 meV per U of it. The gap depends on the order: in r²SCAN+U and on the same k-points, another state, with opposed spins and no net moment, has a gap that is 0.09 eV wider. The list leaves out further states, from +0.2 up.", "The electrons with a U may settle in several states, and this is the lowest that a search found in this cell."]}}